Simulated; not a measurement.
{"title": "NH₃ breaking the Ge–Ge back bond of (*Ge)(*GeH)₂GeH, on Ge(110), with one H on each top Ge atom", "sort": "cleavage of a back bond", "process": "chemical etching, by neutral molecules or atoms in a vacuum, with no ions, light or solvent", "equation": "(*Ge)(*GeH)₂GeH + NH₃(g) → (*GeH)₂GeH(NH₂) + *GeH", "notation": "A star marks an atom that is bound to the rest of the solid, a dot a dangling bond, and (g) one molecule or atom in the gas.", "surface": "Ge(110), with one H on each top Ge atom.", "molecules": ["NH₃, ammonia"], "series": [{"series": "A molecule breaks one of a surface atom's bonds (the proton's relay: none; the surface: Ge(110), with one H on each top Ge atom; the site: 1; the bond: to *Ge (a back bond); the atom's end groups: H; the atom's bonds to the solid: 3)", "what_changes": "the etchant", "here": "NH₃"}, {"series": "A molecule breaks one of a surface atom's bonds (the etchant: NH₃; the proton's relay: none; the surface: Ge(110), with one H on each top Ge atom; the site: 1; the atom's end groups: H; the atom's bonds to the solid: 3; the kind of bond: one to the solid)", "what_changes": "the bond", "here": "to *Ge (a back bond)"}, {"series": "A molecule breaks one of a surface atom's bonds (the etchant: NH₃; the proton's relay: none; the atom's end groups: H; the atom's bonds to the solid: 3; the kind of bond: one to the solid)", "what_changes": "the surface and its site, and where an atom has unlike bonds the one that breaks", "here": "Ge(110), with one H on each top Ge atom; site 1; (*Ge)(*GeH)₂GeH; bond to *Ge (a back bond)"}], "method": {"slab": "The slab was cut from the bulk crystal, with 5 atomic layers and an H-capped back. The lowest layer and its H are held. For this record DFT relaxed all but the 24 held atoms of the slab's 84 (Ge₆₀H₂₄), in a periodic cell of 12.00 by 11.31 Å at 90° (1.36 nm²) that is 25 Å high. The cell's sides and the held atoms' places were set beforehand, with our DFT code, another plane-wave PAW code.", "dft": "Plane-wave PAW DFT in VASP 6.6.1, with a cutoff of 500 eV, a 2×2 mesh of k-points shifted from Γ by 0.5 and 0.5 of a step, Gaussian smearing of 0.01 eV and a dipole correction. Each gas is one molecule in a box, at the same cutoff. The PAW datasets are VASP's Ge_GW, Ge_d, H_GW and N_GW_new, whose projectors are applied in real space on slabs. Of an element's two, the one with the d shell as valence is for its atoms in the bonds that the search named, those that leave, those bound to N, O or F before the step, and a gas's. Structures were converged on r²SCAN+rVV10's own forces, to 0.045 eV/Å unless a doubt says otherwise, by our optimiser, in which a learned potential only chooses the next point. Each energy is then a single point from a fresh start, with its total moment held at a whole number. Where a closed shell on a slab had orbitals that polarise easily, or a narrow gap, a start with opposed moments was tried too, and a triplet if that won, if the gap was narrow or, in r²SCAN+rVV10, if one atom had filled and empty levels close together. A molecule with a small gap was tried at other total moments. Other methods began from r²SCAN+rVV10's moments, and on a slab kept an open shell's total. The lowest state is given, and that search can miss a lower one. The values in HSE06-D3(BJ), rev-vdW-DF2 and RPBE are such single points on r²SCAN+rVV10's structures, and not those methods' own minima or saddles. RPBE has no dispersion term, so can put a state that dispersion binds, as it does a large adsorbed molecule, far too high. Short launches in RPBE start each run, seed its spins, and print the charges of r²SCAN+rVV10's orbitals, which they then hold still. Their energies and forces, of which VASP can warn, aren't used. HSE06's exact exchange is on VASP's coarser grid (PRECFOCK = Fast), which by an estimate puts about 1% of such cases off by 0.02 to 0.05 eV, or over 10% of a small value.", "search": "Paths were searched with the potential PET-MAD (PET-MAD-S 1.6, learned from r²SCAN without spin), with D3(BJ) added. From 1 choice of reacting atoms it relaxed 95 poses with the bonds half made, tried to climb from 1 of them to saddles, and drove the bonds from 10 other starts, and found 10 paths, repeats included. 2 of the lowest paths were then tried in DFT. The record gives one that runs downhill from the gas if there is one, and otherwise the lowest, preferring those without side reactions. Each saddle has a negative curvature in DFT, and was followed down on both sides. A lower path, or another reaction altogether, may exist. Any barrier between the gas and the path's start wasn't searched for in DFT. Beside those counts, a second search from 21 new starts, with another learned potential, offered DFT one further path. The path that is given came from it. The lowest product was also sought by a second search, from new starts.", "clusters": "A value “on a cluster” is the slab's in HSE06-D3(BJ), plus the named method's less HSE06-D3(BJ)'s on H19Ge7N, which is cut from each structure around the reacting atoms, with H on its 13 cut bonds. A gas is its own cluster. Those runs are PySCF's, all-electron and scalar-relativistic (X2C), with density fitting and no counterpoise correction. The functionals are in x2c-TZVPPall with added diffuse functions, and the VV10 and rVV10 terms are evaluated on densities that were converged without them. Whatever the cluster leaves out, such as most of a molecule's binding by dispersion, stays the hybrid's. As a test of the cut, the change from r²SCAN+rVV10 to HSE06-D3(BJ) in the barrier differs by 0.02 eV between cluster and slab, or 1% of that value. In six steps of deposition, ωB97M-V's values on a cluster lay a mean 0.07 eV (6%) from its values on the whole slab in our DFT code, mostly binding more, and 0.19 eV (25%) for one adsorption.", "zero_point_terms": "They are harmonic, from the vibrations of 14 atoms at and around the reacting bonds, with all the others held. DFT's are from central differences of 0.03 Å, which soften the turning of an X–H, so that a free H₂'s or HF's reads up to about 200i cm⁻¹. "}, "known_errors": ["Where 17 saddles from the same search were set against experiments, mostly for small molecules on silicon and metals, r²SCAN+rVV10's energy from the gas was off by 0.38 eV on average (70% of their mean size), and too low in 16. Against seven measured activation energies of eliminations from silanes, halodisilanes and germanes in the gas, r²SCAN+rVV10 with zero-point terms was off by 0.18 eV on average (8%), and missed our mark on the changes between like reactions (0.28 eV off, or about 100% of their mean size). On those molecules ωB97M-V (7%) and CCSD(T) (5%) met our marks. The highest step of one atom's removal didn't predict the measured activation energies of eight whole etches of Si and SiO₂, and missed our mark. Three of those, all by halogens or their atoms, had a stage for which no path to a stable product was found, and the other five were off by 0.8 eV on average (about 80%). These checks, and any counts of repeated searches, are from calculations in our DFT code, another code. The quickest 26 of 28 steps that were searched afresh in both codes had the same sort of outcome, though in one a search found only a part of the path. Their r²SCAN+rVV10 barriers and other energies differed by a mean 0.018 eV (under 2%), and by at most 0.05 eV but for two reaction energies (0.13 and 0.28 eV), whose searches probably found different products. The other 2 weren't compared.", "In a random 44 steps with a whole barrier, a harder search from another seed moved that by a mean 0.04 eV (3%), and lowered no highest saddle by over 0.05 eV, but in two it found only a barrier 0.3 or 0.5 eV (5 or 48%) higher. Of eight with a partial or stray path, it lowered one by 1.05 eV (75% of those barriers' mean). Of 11 with no barrier, it gave a saddle in one. ", "Energies are electronic ones, extrapolated to no smearing, with no zero-point, thermal or entropy terms and no spin–orbit coupling. They hold for this slab and coverage, and the slab's size wasn't varied for this case."], "reacting_bonds": {"mechanism_searched": "The reacting Ge atom gains NH₂, and the Ge atom from which it parts gains H.", "site_and_mechanism": "directly", "bonds_to_form": ["Ge49–N85", "Ge45–H86"], "bonds_to_break": ["N85–H86", "Ge49–Ge45"]}, "outcome": "Two saddles were found on the path.", "values": [{"quantity": "barrier", "definition": "The energy of saddle 2 less that of the adsorbed complex. It's the path's largest rise from a minimum to a later saddle. The path itself starts 0.06 eV above the latter, and no barrier between those two was calculated.", "eV": {"r²SCAN+rVV10": 1.37, "HSE06-D3(BJ)": 1.48, "rev-vdW-DF2": 1.25, "RPBE": 1.48, "ωB97M-V on a cluster": 1.56}, "agreement": "The slab's 3 methods with dispersion span 0.23 eV, or 17% of r²SCAN+rVV10's value.", "zero_point_term_to_add_eV": {"r²SCAN+rVV10": -0.1}}, {"quantity": "saddle's energy from the gas", "definition": "The energy of saddle 2 less that of the reactants apart. It's negative where the saddle lies below the gas's level.", "eV": {"r²SCAN+rVV10": 1.2, "HSE06-D3(BJ)": 1.32, "rev-vdW-DF2": 1.09, "RPBE": 1.54, "ωB97M-V on a cluster": 1.41}, "agreement": "The slab's 3 methods with dispersion agree on the sign, and span 0.23 eV, or 19% of r²SCAN+rVV10's value. RPBE, without dispersion, has the same sign as r²SCAN+rVV10.", "zero_point_term_to_add_eV": {"r²SCAN+rVV10": -0.07}}, {"quantity": "reverse barrier", "definition": "The energy of saddle 2 less that of the path's end. It's the largest such rise on the way back from the path's end.", "eV": {"r²SCAN+rVV10": 0.34, "HSE06-D3(BJ)": 0.38, "rev-vdW-DF2": 0.28, "RPBE": 0.41, "ωB97M-V on a cluster": 0.56}, "agreement": "The slab's 3 methods with dispersion span 0.10 eV, or 29% of r²SCAN+rVV10's value.", "zero_point_term_to_add_eV": {"r²SCAN+rVV10": -0.02}}, {"quantity": "largest rise", "definition": "Each method's own largest rise from one state to a later one, between the reactants and the products, among the states that it calculated. In r²SCAN+rVV10 it's from the adsorbed complex to saddle 2.", "eV": {"r²SCAN+rVV10": 1.37, "HSE06-D3(BJ)": 1.48, "rev-vdW-DF2": 1.25, "RPBE": 1.54, "ωB97M-V on a cluster": 1.56}, "agreement": "The slab's 3 methods with dispersion span 0.23 eV, or 17% of r²SCAN+rVV10's value.", "zero_point_term_to_add_eV": {"r²SCAN+rVV10": -0.1}}, {"quantity": "adsorption energy", "definition": "The energy of the adsorbed complex less that of the reactants apart. It's negative where the gas binds, before it reacts. Only places near the reacting sites were searched.", "eV": {"r²SCAN+rVV10": -0.16, "HSE06-D3(BJ)": -0.16, "rev-vdW-DF2": -0.16, "RPBE": 0.06, "ωB97M-V on a cluster": -0.14}, "agreement": "The slab's 3 methods with dispersion agree on the sign, and span 0.00 eV, or 0% of r²SCAN+rVV10's value. RPBE, without dispersion, has the opposite sign to r²SCAN+rVV10.", "zero_point_term_to_add_eV": {"r²SCAN+rVV10": 0.03}}, {"quantity": "reaction energy", "definition": "The energy of the path's end less that of the reactants apart. It's negative where the step releases energy. The product is the minimum in which this path ends, and may not be the lowest.", "eV": {"r²SCAN+rVV10": 0.86, "HSE06-D3(BJ)": 0.94, "rev-vdW-DF2": 0.81, "RPBE": 1.13, "ωB97M-V on a cluster": 0.85}, "agreement": "The slab's 3 methods with dispersion agree on the sign, and span 0.13 eV, or 15% of r²SCAN+rVV10's value. RPBE, without dispersion, has the same sign as r²SCAN+rVV10.", "zero_point_term_to_add_eV": {"r²SCAN+rVV10": -0.05}}, {"quantity": "reaction energy to the lowest product found", "definition": "The same equation's energy, to the lowest product of a separate search over sites and conformers, which a learned potential proposed and DFT relaxed. No path to that product was calculated. This case's series take this value. Its route or site: directly. In it Ge45 is bonded to H86, Ge28, Ge37 and Ge39; Ge49 is bonded to H73, N85, Ge55 and Ge57; N85 is bonded to H87, H88 and Ge49; H86 is bonded to Ge45.", "eV": {"r²SCAN+rVV10": 0.79, "HSE06-D3(BJ)": 0.88, "rev-vdW-DF2": 0.74, "RPBE": 1.07}, "agreement": "The slab's 3 methods with dispersion agree on the sign, and span 0.14 eV, or 18% of r²SCAN+rVV10's value. RPBE, without dispersion, has the same sign as r²SCAN+rVV10."}], "rate_constants": {"about": "log₁₀ of rates in s⁻¹ over one saddle at one site, by harmonic transition-state theory. Each takes its method's energies, and r²SCAN+rVV10's quantum vibrations of the atoms that the zero-point terms cover, with those under 50 cm⁻¹ raised to that. The spread is that of the methods with dispersion. It isn't the whole error, since tunnelling, other paths, anharmonic motion and the other atoms' entropy are left out. None is given where a barrier is too low for the theory, or from a molecule that the method binds by under 3kT. They haven't been checked against measurements, and aren't rates of growth or etching.", "tables": [{"of": "From the gas over saddle 2. It's for a free site and an ideal gas at 1 Torr, and holds while adsorbed molecules mostly desorb again. None is given where they would mostly fill the site.", "rates": [{"celsius": 25, "log10_per_second": {"r²SCAN+rVV10": -16.5, "HSE06-D3(BJ)": -18.5, "rev-vdW-DF2": -14.6, "RPBE": -22.3, "ωB97M-V on a cluster": -20.0}, "spread_in_decades": 5.4}, {"celsius": 250, "log10_per_second": {"r²SCAN+rVV10": -8.4, "HSE06-D3(BJ)": -9.5, "rev-vdW-DF2": -7.3, "RPBE": -11.7, "ωB97M-V on a cluster": -10.4}, "spread_in_decades": 3.1}, {"celsius": 600, "log10_per_second": {"r²SCAN+rVV10": -3.9, "HSE06-D3(BJ)": -4.6, "rev-vdW-DF2": -3.2, "RPBE": -5.9, "ωB97M-V on a cluster": -5.1}, "spread_in_decades": 1.9}]}, {"of": "From the adsorbed complex over saddle 2. The molecule can desorb instead, so this doesn't rank gases by how readily they react.", "rates": [{"celsius": 25, "log10_per_second": {"r²SCAN+rVV10": -10.3, "HSE06-D3(BJ)": -12.3, "rev-vdW-DF2": -8.4, "RPBE": null, "ωB97M-V on a cluster": -13.5}, "spread_in_decades": 5.1}, {"celsius": 250, "log10_per_second": {"r²SCAN+rVV10": null, "HSE06-D3(BJ)": null, "rev-vdW-DF2": -0.4, "RPBE": null, "ωB97M-V on a cluster": null}}]}, {"of": "Backwards from the path's end over saddle 2.", "rates": [{"celsius": 25, "log10_per_second": {"r²SCAN+rVV10": 6.5, "HSE06-D3(BJ)": 5.8, "rev-vdW-DF2": 7.6, "RPBE": 5.3, "ωB97M-V on a cluster": 2.8}, "spread_in_decades": 4.8}, {"celsius": 250, "log10_per_second": {"r²SCAN+rVV10": 8.8, "HSE06-D3(BJ)": 8.4, "rev-vdW-DF2": 9.4, "RPBE": 8.1, "ωB97M-V on a cluster": 6.7}, "spread_in_decades": 2.7}, {"celsius": 600, "log10_per_second": {"r²SCAN+rVV10": 10.0, "HSE06-D3(BJ)": 9.7, "rev-vdW-DF2": 10.3, "RPBE": 9.6, "ωB97M-V on a cluster": 8.7}, "spread_in_decades": 1.6}]}]}, "states": {"about": "All of these are r²SCAN+rVV10's, unless a key names another method. An atom's number is its place in the cell, and a bonded neighbour is any atom within about 1.3 times the sum of the covalent radii, which at a saddle can be a mere contact. Energies count from the surface before the step, with any arriving gas far away. An imaginary wavenumber is from DFT's curvature along a direction that the optimiser's model gave, so its size is roughly a lower limit. Stiff vibrations are the harmonic ones above 1300 cm⁻¹, of the atoms around the reacting bonds alone. A slab's gap and edges are those of the whole thin slab at its k-points, surface states and underside included, so they aren't the material's own. Those points omit Γ, so they can overstate even the slab's gap, and serve only to compare states. Where a molecule has no bound empty level, its LUMO is a state of its box. The dipole is the whole cell's, and is positive where its positive end is on top. Bader's charges are left out where their basins were doubtful, and on a slab with covalent bonds between like atoms, where their signs can mislead. Hirshfeld's are on another scale, and are usually several times smaller. ", "in_order": [{"state": "the surface before the step", "is": "a minimum", "lengths_Å": {"Ge49–Ge45": 2.43}, "stiff_vibrations_per_cm": [2040, 2063, 2066], "bonded_neighbours_Å": {"Ge45": "Ge49 2.43, Ge28 2.44, Ge37 2.45, Ge39 2.45", "Ge49": "H73 1.54, Ge55 2.43, Ge57 2.43, Ge45 2.43"}, "hirshfeld_charges_e": {"Ge45": 0.0, "Ge49": 0.06}, "gap_eV": {"r²SCAN+rVV10": 2.13, "HSE06-D3(BJ)": 2.47}, "band_edges_from_the_vacuum_eV": {"r²SCAN+rVV10": {"highest_filled": -4.97, "lowest_empty": -2.84}, "HSE06-D3(BJ)": {"highest_filled": -5.14, "lowest_empty": -2.67}}, "dipole_e_Å": 0.0}, {"state": "the arriving gas", "is": "a molecule of NH₃", "lengths_Å": {"N85–H86": 1.01}, "stiff_vibrations_per_cm": [1663, 1665, 3449, 3570, 3574], "bonded_neighbours_Å": {"N85": "H87 1.01, H86 1.01, H88 1.01", "H86": "N85 1.01"}, "hirshfeld_charges_e": {"N85": -0.3, "H86": 0.1}, "homo_lumo_gap_eV": {"r²SCAN+rVV10": 6.21, "HSE06-D3(BJ)": 6.75}}, {"state": "the adsorbed complex", "is": "a minimum off the path, the lowest that was found with the gas whole, which may lie at another site", "energy_eV": -0.16, "lengths_Å": {"N85–H86": 1.02, "N85–Ge50": 3.47, "N85–Ge58": 3.68}, "stiff_vibrations_per_cm": [1652, 1654, 2011, 2060, 2064, 3433, 3555, 3561], "bonded_neighbours_Å": {"Ge50": "H74 1.54, Ge56 2.43, Ge58 2.43, Ge46 2.46", "Ge58": "H82 1.55, Ge52 2.43, Ge50 2.43, Ge39 2.44", "N85": "H86 1.02, H87 1.02, H88 1.02", "H86": "N85 1.02"}, "hirshfeld_charges_e": {"Ge50": 0.07, "Ge58": 0.06, "N85": -0.27, "H86": 0.11}, "gap_eV": {"r²SCAN+rVV10": 2.13, "HSE06-D3(BJ)": 2.47}, "dipole_e_Å": 0.23}, {"state": "the path's start", "is": "a minimum", "energy_eV": -0.1, "lengths_Å": {"Ge49–N85": 4.3, "Ge45–H86": 5.7, "N85–H86": 1.01, "Ge49–Ge45": 2.43}}, {"state": "saddle 1", "is": "a saddle", "energy_eV": 0.91, "lengths_Å": {"Ge49–N85": 2.16, "Ge45–H86": 2.81, "N85–H86": 1.02, "Ge49–Ge45": 2.85}, "angles_deg": {"H86–N85–Ge49": 116, "Ge45–Ge49–N85": 80, "N85–H86–Ge45": 106, "Ge49–Ge45–H86": 58}, "stiff_vibrations_per_cm": [1600, 1602, 1813, 2036, 2039, 3368, 3490, 3518], "bonded_neighbours_Å": {"Ge45": "Ge28 2.47, Ge39 2.49, Ge37 2.49, Ge49 2.85", "Ge49": "H73 1.59, N85 2.16, Ge57 2.44, Ge55 2.44, Ge45 2.85", "N85": "H88 1.02, H87 1.02, H86 1.02, Ge49 2.16", "H86": "N85 1.02"}, "hirshfeld_charges_e": {"Ge45": -0.04, "Ge49": 0.14, "N85": -0.15, "H86": 0.1}, "gap_eV": {"r²SCAN+rVV10": 1.84, "HSE06-D3(BJ)": 2.21}, "dipole_e_Å": 0.31}, {"state": "intermediate 1", "is": "a minimum", "energy_eV": 0.82, "lengths_Å": {"Ge49–N85": 2.02, "Ge45–H86": 2.31, "N85–H86": 1.04, "Ge49–Ge45": 3.66}}, {"state": "saddle 2", "is": "a saddle", "energy_eV": 1.2, "lengths_Å": {"Ge49–N85": 1.9, "Ge45–H86": 1.7, "N85–H86": 1.48, "Ge49–Ge45": 3.93}, "angles_deg": {"H86–N85–Ge49": 95, "Ge45–Ge49–N85": 53, "N85–H86–Ge45": 173, "Ge49–Ge45–H86": 25}, "imaginary_wavenumber_per_cm": 760, "stiff_vibrations_per_cm": [1539, 2047, 2052, 2059, 3436, 3537], "bonded_neighbours_Å": {"Ge45": "H86 1.70, Ge39 2.44, Ge37 2.44, Ge28 2.44", "Ge49": "H73 1.54, N85 1.90, Ge57 2.45, Ge55 2.45", "N85": "H88 1.02, H87 1.02, Ge49 1.90", "H86": "Ge45 1.70"}, "hirshfeld_charges_e": {"Ge45": -0.02, "Ge49": 0.21, "N85": -0.21, "H86": -0.01}, "gap_eV": {"r²SCAN+rVV10": 1.98, "HSE06-D3(BJ)": 2.34}, "dipole_e_Å": 0.23}, {"state": "the path's end", "is": "a minimum", "energy_eV": 0.86, "lengths_Å": {"Ge49–N85": 1.86, "Ge45–H86": 1.53, "N85–H86": 2.52, "Ge49–Ge45": 4.1}, "stiff_vibrations_per_cm": [1549, 1996, 2048, 2049, 2121, 3453, 3543], "bonded_neighbours_Å": {"Ge45": "H86 1.53, Ge28 2.42, Ge37 2.44, Ge39 2.44", "Ge49": "H73 1.55, N85 1.86, Ge55 2.45, Ge57 2.45", "N85": "H87 1.02, H88 1.02, Ge49 1.86", "H86": "Ge45 1.53"}, "hirshfeld_charges_e": {"Ge45": 0.05, "Ge49": 0.21, "N85": -0.3, "H86": -0.07}, "gap_eV": {"r²SCAN+rVV10": 2.14, "HSE06-D3(BJ)": 2.49}, "dipole_e_Å": 0.1}]}, "structures": {"about": "Positions in Å of the reacting groups and the atoms that hold them, with the vacuum along +z. The minima and saddles are r²SCAN+rVV10's. The slab is periodic in its plane, so two bonded atoms may be printed a cell apart.", "the path's start": "Ge28 6.00 1.42 11.23; Ge37 4.00 -1.41 13.23; Ge39 8.00 -1.41 13.22; Ge45 6.00 0.00 13.22; Ge49 6.00 1.41 15.21; Ge55 4.01 2.80 15.22; Ge57 7.99 2.80 15.22; H73 6.00 0.48 16.45; N85 6.00 -1.42 18.45; H86 6.00 -2.44 18.38; H87 6.83 -1.17 18.98; H88 5.20 -1.17 19.02", "saddle 1": "Ge28 6.00 1.38 11.29; Ge37 4.07 -1.36 13.24; Ge39 7.93 -1.36 13.24; Ge45 6.00 0.20 13.46; Ge49 6.00 1.82 15.80; Ge55 3.90 2.92 15.25; Ge57 8.10 2.93 15.25; H73 6.00 2.19 17.35; N85 6.00 -0.14 16.69; H86 5.99 -0.93 16.04; H87 6.84 -0.23 17.27; H88 5.19 -0.22 17.29", "saddle 2": "Ge28 6.00 1.39 11.27; Ge37 4.05 -1.41 13.19; Ge39 7.95 -1.42 13.19; Ge45 6.00 0.05 13.31; Ge49 6.00 2.48 16.40; Ge55 3.87 3.07 15.34; Ge57 8.13 3.07 15.34; H73 6.00 2.96 17.86; N85 6.00 0.58 16.44; H86 6.00 0.42 14.97; H87 6.83 0.15 16.84; H88 5.17 0.15 16.84", "the path's end": "Ge28 6.00 1.41 11.18; Ge37 4.00 -1.42 13.24; Ge39 8.00 -1.42 13.24; Ge45 6.00 -0.03 13.14; Ge49 6.00 2.37 16.46; Ge55 3.90 3.01 15.37; Ge57 8.10 3.01 15.37; H73 6.00 3.18 17.79; N85 6.00 0.54 16.81; H86 6.00 0.94 14.32; H87 6.82 0.26 17.34; H88 5.18 0.26 17.35"}, "run_times": ["search for the step's paths with the learned potential PET-MAD and D3(BJ) (88 atoms): 2,078 s on 16 vCPUs (AMD EPYC).", "starts for a second search with the learned potential PET-MAD and D3(BJ) (88 atoms): 390 s on 8 vCPUs (AMD EPYC).", "searches for saddles and their ends with a learned potential, and not DFT (88 atoms): 78 s on one shared H100.", "single points on a second search's paths with the learned potential PET-MAD and D3(BJ) (88 atoms): 28 s on 4 vCPUs (AMD EPYC).", "search for the lowest product with the learned potential PET-MAD and D3(BJ) (88 atoms): 168 s on 16 vCPUs (AMD EPYC).", "first guesses at the step's saddles with the learned potential PET-MAD and D3(BJ) (88 atoms): 213 s on 16 vCPUs (AMD EPYC).", "relaxations with a learned potential, and not DFT (88 atoms): 52 s on one shared H100.", "checks of the proposed structures with the learned potential PET-MAD and D3(BJ) (88 atoms): 22 s on 8 vCPUs (Intel Xeon).", "single points of a molecule or a capped cluster in HSE06-D3(BJ), ωB97M-V, r²SCAN+rVV10, in a triple-zeta basis, in PySCF, 5 runs (23 to 27 atoms): 214 to 351 s each on 16 vCPUs (AMD EPYC, Intel Xeon).", "single points of a molecule or a capped cluster in HSE06-D3(BJ), ωB97M-V, r²SCAN+rVV10, in a triple-zeta basis, in PySCF (4 atoms): 16 s on 8 vCPUs (AMD EPYC)."]}